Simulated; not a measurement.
{"formula": "C13H18BrNO2S", "space_group": "P-1", "property": "band gap", "method": {"name": "HSE06, without phonons or spin–orbit coupling, but for the values that name the coupling", "program": "dft", "known_error": "In our tests on crystals of molecules or rare-gas atoms, HSE06's gap was 2 to 4.6 eV narrower than our G₀W₀'s and 3.8 narrower than one measured band gap, though 0.3 above one edge of absorption."}, "notes": ["Coordinates of k are in the reciprocal axes of the conventional cell."], "values": {"band_gap_eV": 5.0, "gap_type": "indirect", "valence_top_at": "zone-boundary point k = (0, 0.5, 0.5)", "conduction_bottom_at": "Γ", "least_direct_gap_eV": 5.05, "least_direct_gap_at": "Γ", "band_gap_with_spin_orbit_eV": 5.0}, "structure": {"cell": {"a": 6.687, "b": 9.168, "c": 11.466, "alpha": 75.54, "beta": 79.87, "gamma": 87.85}, "sites": [["C", "2i", 0.0177, 0.1275, 0.2109], ["C", "2i", 0.0225, 0.8202, 0.589], ["C", "2i", 0.0658, 0.2264, 0.5074], ["C", "2i", 0.0987, 0.1703, 0.3008], ["C", "2i", 0.0979, 0.4512, 0.857], ["C", "2i", 0.136, 0.3665, 0.7562], ["C", "2i", 0.1892, 0.9049, 0.7692], ["C", "2i", 0.2292, 0.8552, 0.5704], ["C", "2i", 0.2937, 0.5243, 0.8663], ["C", "2i", 0.3131, 0.8976, 0.6595], ["C", "2i", 0.303, 0.249, 0.7754], ["C", "2i", 0.4573, 0.4061, 0.8919], ["C", "2i", 0.4968, 0.3137, 0.7978], ["H", "2i", -0.0188, 0.5362, 0.8375], ["H", "2i", 0.0212, 0.3415, 0.5106], ["H", "2i", 0.0095, 0.154, 0.5978], ["H", "2i", -0.0024, 0.311, 0.7504], ["H", "2i", 0.0381, 0.374, 0.9449], ["H", "2i", 0.116, 0.1197, 0.1267], ["H", "2i", 0.0787, 0.1343, 0.9213], ["H", "2i", 0.1825, 0.4466, 0.6678], ["H", "2i", 0.2313, 0.2224, 0.4898], ["H", "2i", 0.2592, 0.1974, 0.2841], ["H", "2i", 0.2665, 0.586, 0.9375], ["H", "2i", 0.3251, 0.8478, 0.4853], ["H", "2i", 0.3398, 0.202, 0.6953], ["H", "2i", 0.3474, 0.6067, 0.7803], ["H", "2i", 0.4098, 0.3259, 0.9807], ["H", "2i", 0.3939, 0.7754, 0.1799], ["H", "2i", 0.4737, 0.923, 0.6457], ["H", "2i", 0.4002, 0.5432, 0.1033], ["O", "2i", 0.1942, 0.8646, 1.0016], ["O", "2i", 0.5113, 0.9506, 0.852], ["N", "2i", 0.2287, 0.1276, 0.8845], ["S", "2i", 0.2941, 0.9549, 0.8849], ["Br", "2i", 0.3689, 0.5573, 0.3616]], "relaxed_in": "r²SCAN+rVV10", "starting_structure": "a measured one from the Crystallography Open Database"}, "ground_state": {"method": "r²SCAN+rVV10", "program": "dft", "energy_above_hull_meV_per_atom": 175, "band_gap_eV": 4.15, "magnetic_order": "none"}, "notes_on_the_results": {"notes": ["Spin–orbit coupling doesn't change the gap in r²SCAN on this structure, and so is taken not to change HSE06's.", "The remaining notes are on the crystal's structure and ground state.", "Its volume ends 10% smaller than in the measured structure from which it began. The calculation leaves out thermal and zero-point expansion."]}, "run_times": {"this_property": ["HSE06 single point with band energies (72 atoms, 12 k-points, bands at 6 k-points): 50 s on 32 vCPUs (Intel Xeon).", "r²SCAN single point, 2 runs (72 atoms): 15 s (18 k-points) and 33 s (60 k-points) on 16 vCPUs (Intel Xeon).", "r²SCAN single point with band energies, 2 runs (72 atoms, 18 k-points): 35 s (bands at 45 k-points) and 95 s (bands at 95 k-points) on 16 vCPUs (Intel Xeon).", "r²SCAN+SOC single point with band energies (72 atoms, 18 k-points, with a search for the band edges over many further k-points): 54 s on 16 vCPUs (Intel Xeon).", "Together these used 89 vCPU-minutes.", "Of these, the runs added for a study of the band edges with spin–orbit coupling (methods run: r²SCAN, r²SCAN+SOC) used 62 vCPU-minutes.", "A calculation may also rest on runs that weren't added for it."]}}